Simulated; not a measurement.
{"material": "TiAl(101) on TiO₂-ended SrTiO₃(001) (cubic perovskite structure)", "family": "metal films on oxides and halides", "design": {"metal": "TiAl(101)", "substrate": "SrTiO3(001):TiO2"}, "interface": "TiAl(101) on TiO₂-ended SrTiO₃(001) (cubic perovskite structure)", "metal_structure": "L1₀", "model": "A clean film on a clean face, at 0 K. It is strained to a common cell with at least six of its atoms to a layer, and never to a smaller one or a multiple of that, even where the two lattices match, so it usually meets the face at many different sites. The work of adhesion is the work to part them, or twice the metal's surface energy if that is less. The contact angle follows from it by the Young–Dupré equation.", "method": "r²SCAN+rVV10 with PAW at 450 eV, in the DFT code. The learned potential PET-MAD searched for the face's reconstruction and the film's placing, and DFT relaxed the lowest that it found, with the ceramic's lower half held and the film's outer layers rigid. There is no dipole correction. Each material's crystal and surface energy, and an insulator's band edges, were calculated once beforehand, and aren't among this design's timed runs.", "check_against_measurements": {"summary": "The work of adhesion was compared with published wetting, mostly read at second hand (Harding 1970, Ogino 1973, Li 1992, Gladkikh 2015, and others). Nearly all is of liquid drops, whose works were divided by 0.78, the median ratio of the liquids' measured tensions to the calculated surface energies. On 46 pairs, changes were 0.73 J/m² off, against 0.84 for predicting none, but changes of substrate alone were no better than predicting none, and Fe, Co and Ni on silica came out about 1 J/m² too low. So the least change is supported only for a change of metal. A single contact angle, fitted to all pairs, does better, at 0.60. Pairs that reacted in the laboratory were left out, though some are allowed here, such as Ti on MgO. The angle was not scored, and the height and the barrier are unchecked. Three pairs that were found later, on Y₂O₃ and BaTiO₃, were missed by 0.4 to 0.6 J/m², and leave those figures nearly as they are. Only 16 of the listed crystals were compared, so the rest are unchecked, as are films of Sb, Bi and compounds.", "properties": {"work of adhesion": {"bar": "missed, with an error in a change of 0.73 J/m² where at most 0.45 was allowed, and 73% of signs right where 80% were needed", "least_change_taken_as_resolved": "0.8 J/m²"}}, "failed": {"a work of adhesion's change between two substrates": "an error in a change of 0.68 J/m², against a bar of 0.45 and 0.60 for predicting no change"}}, "known_limit": "The work to part is the strained film's, while the metal's surface energy is the unstrained one. The contact angle, the cap on the work of adhesion and any interface energy therefore mix the two, and may be biased where the strain changes the film's area by over 5%, as it does in this cell. The size of that bias wasn't calculated.", "warnings": ["A barrier below about 1 eV may be no barrier at all, since r²SCAN's Fermi level stops near its own conduction edge, which lies up to 0.8 eV below HSE06's.", "There is no Hubbard U, and no spin unless the metal is a magnet, so electrons that pass to the oxide's cations are poorly described.", "The film is perfectly ordered, and none of its elements is let gather at a face. Its contact angle is only formal."], "work_of_adhesion_J_per_m2": 2.05, "work_to_part_J_per_m2": 2.05, "work_to_part_before_sides_relax_J_per_m2": 4.11, "work_to_part_by_PET_MAD_J_per_m2": 1.67, "given_back_as_sides_relax_J_per_m2": {"film": 0.5, "ceramic": 1.56}, "contact_angle_degrees": 90, "metal_surface_energy_J_per_m2": 2.05, "ceramic_surface_energy_mean_of_both_faces_J_per_m2": 1.43, "first_layer_above_highest_ceramic_atom_angstrom": 1.4, "first_layer_to_nearest_ceramic_atom": {"Al–Sr": {"least_angstrom": 4.82, "mean_angstrom": 4.96, "film_atoms": 6, "film_atoms_near_the_least": 6, "near_means_within_angstrom": 0.35}, "Al–O": {"least_angstrom": 1.92, "mean_angstrom": 2.63, "film_atoms": 6, "film_atoms_near_the_least": 2, "near_means_within_angstrom": 0.35}, "Al–Ti": {"least_angstrom": 2.69, "mean_angstrom": 2.91, "film_atoms": 6, "film_atoms_near_the_least": 4, "near_means_within_angstrom": 0.35}, "Ti–Sr": {"least_angstrom": 3.98, "mean_angstrom": 4.47, "film_atoms": 6, "film_atoms_near_the_least": 2, "near_means_within_angstrom": 0.35}, "Ti–O": {"least_angstrom": 1.97, "mean_angstrom": 2.09, "film_atoms": 6, "film_atoms_near_the_least": 6, "near_means_within_angstrom": 0.35}, "Ti–Ti": {"least_angstrom": 2.62, "mean_angstrom": 2.8, "film_atoms": 6, "film_atoms_near_the_least": 6, "near_means_within_angstrom": 0.35}}, "in_the_top_angstrom_of_a_cell_of_the_bare_face": "2 O and 1 Ti", "area_angstrom2": 75.9, "film_principal_strains": [-0.0276, -0.0597], "angle_as_laid_between_film_shortest_in_plane_bond_and_face_shortest_repeat_degrees": 14.0, "k_mesh": [5, 2, 1], "electron_barrier_with_HSE06_edges_eV": 0.05, "ceramic_HSE06_gap_on_its_mesh_eV": 3.36, "barrier_range_over_the_middle_atoms_eV": 0.63, "barrier_definition": "The bulk's HSE06 conduction edge, lined up on the electrostatic potential at the slab's middle atoms, less the slab's r²SCAN+rVV10 Fermi level. The range is the span of those atoms' line-ups. That span is between single sites of a thin, relaxed slab, and isn't the mean's error. In 173 test designs the innermost atoms alone moved the mean by at most about 0.25 eV.", "bulk_HSE06_and_r2SCAN_edges_seconds_on_16_CPUs": 19, "crystals": ["TiAl is indexed in P4/mmm, with a = 2.806 Å, c = 4.057 Å, as DFT relaxed it. It started from the Materials Project's entry mp-1953, which PET-MAD relaxed first."], "structure_relaxed_by_PET_MAD": {"cell_angstrom": [[3.897, 3.897, 0.0], [-11.691, 7.794, 0.0], [0.0, 0.0, 30.275]], "elements": ["Sr", "Sr", "Sr", "Sr", "Sr", "O", "O", "O", "O", "O", "Ti", "Ti", "Ti", "Ti", "Ti", "O", "O", "O", "O", "O", "O", "O", "O", "O", "O", "Sr", "Sr", "Sr", "Sr", "Sr", "O", "O", "O", "O", "O", "Ti", "Ti", "Ti", "Ti", "Ti", "O", "O", "O", "O", "O", "O", "O", "O", "O", "O", "Sr", "Sr", "Sr", "Sr", "Sr", "O", "O", "O", "O", "O", "Ti", "Ti", "Ti", "Ti", "Ti", "O", "O", "O", "O", "O", "O", "O", "O", "O", "O", "Ti", "Ti", "Ti", "Ti", "Ti", "Ti", "Al", "Al", "Al", "Al", "Al", "Al", "Ti", "Ti", "Ti", "Ti", "Ti", "Ti", "Al", "Al", "Al", "Al", "Al", "Al", "Ti", "Ti", "Ti", "Ti", "Ti", "Ti", "Al", "Al", "Al", "Al", "Al", "Al", "Ti", "Ti", "Ti", "Ti", "Ti", "Ti", "Al", "Al", "Al", "Al", "Al", "Al"], "positions_angstrom": [[-7.793, 7.795, 5.688], [-3.896, 3.898, 5.688], [-3.896, 7.795, 5.688], [-11.69, 7.795, 5.688], [0.001, 3.898, 5.688], [-5.846, 9.743, 5.5], [-1.949, 5.846, 5.5], [-5.846, 5.846, 5.5], [1.948, 1.948, 5.5], [-1.949, 1.948, 5.5], [-5.844, 9.743, 7.4], [-1.947, 5.846, 7.4], [-5.844, 5.846, 7.4], [-9.741, 9.743, 7.4], [-1.947, 1.949, 7.4], [-7.794, 9.743, 7.446], [-3.897, 5.846, 7.446], [-7.794, 5.846, 7.446], [0.0, 1.949, 7.446], [0.0, 5.846, 7.446], [-5.844, 7.794, 7.447], [-1.947, 3.897, 7.447], [-5.844, 3.897, 7.447], [-9.741, 7.794, 7.447], [1.95, 3.897, 7.447], [-7.794, 7.794, 9.417], [-3.897, 3.897, 9.417], [-3.897, 7.794, 9.417], [0.0, 0.0, 9.417], [0.0, 3.897, 9.417], [-5.846, 9.743, 9.417], [-1.949, 5.846, 9.417], [-5.846, 5.846, 9.417], [1.948, 1.948, 9.417], [-1.949, 1.948, 9.417], [-5.841, 9.786, 11.308], [-1.929, 5.84, 11.319], [-5.853, 5.808, 11.306], [1.915, 1.96, 11.319], [-1.952, 1.949, 11.394], [-7.76, 9.74, 11.415], [-3.925, 5.862, 11.395], [-7.793, 5.84, 11.358], [0.018, 1.955, 11.378], [-0.01, 5.831, 11.402], [-5.849, 7.796, 11.518], [-1.961, 3.91, 11.4], [-5.842, 3.892, 11.303], [-9.726, 7.8, 11.31], [1.963, 3.882, 11.406], [-7.803, 7.87, 13.176], [-3.838, 3.93, 13.226], [-3.898, 7.743, 13.165], [-7.855, 11.669, 13.231], [-0.014, 3.908, 13.316], [-5.702, 10.073, 13.451], [-2.017, 5.921, 13.365], [-5.966, 5.516, 13.425], [1.984, 1.862, 13.382], [-1.91, 1.948, 13.339], [-5.867, 9.624, 15.273], [-1.785, 5.887, 15.282], [-5.87, 6.006, 15.234], [-9.943, 9.741, 15.301], [-1.972, 1.936, 15.428], [-7.802, 9.875, 15.331], [-3.911, 5.639, 15.31], [-7.685, 5.856, 15.972], [-0.048, 1.5, 15.201], [0.048, 6.177, 15.102], [-5.818, 7.8, 14.849], [-1.575, 3.975, 15.52], [-5.764, 3.854, 16.276], [-9.817, 7.571, 16.298], [1.521, 3.785, 15.502], [-2.65, 9.261, 17.78], [-0.128, 8.703, 17.085], [-5.104, 10.082, 17.782], [-7.675, 10.664, 17.17], [-10.271, 11.413, 17.621], [-9.187, 15.809, 17.538], [-2.033, 6.627, 17.858], [-11.071, 13.885, 17.921], [-4.66, 7.296, 17.873], [-3.137, 12.05, 17.907], [-5.732, 12.664, 17.832], [-8.378, 13.296, 17.854], [-3.453, 6.24, 20.074], [-12.512, 13.391, 20.166], [-2.165, 10.804, 20.201], [-4.718, 11.465, 20.155], [-7.295, 12.114, 20.039], [-9.898, 12.791, 20.196], [-1.469, 8.197, 20.053], [-10.56, 15.376, 20.048], [-4.088, 8.84, 20.112], [-6.668, 9.538, 20.095], [-9.246, 10.2, 20.063], [-7.943, 14.731, 20.043], [-2.952, 7.794, 22.468], [-12.045, 14.939, 22.468], [-5.55, 8.444, 22.468], [-4.251, 12.99, 22.468], [-6.849, 13.64, 22.468], [-9.447, 14.289, 22.468], [-1.003, 9.743, 22.468], [-10.096, 16.887, 22.468], [-3.601, 10.392, 22.468], [-6.199, 11.042, 22.468], [-8.797, 11.691, 22.468], [-11.395, 12.341, 22.468], [-2.531, 9.265, 24.775], [0.067, 8.616, 24.775], [-5.129, 9.915, 24.775], [-7.727, 10.564, 24.775], [-10.325, 11.214, 24.775], [-9.026, 15.76, 24.775], [-1.882, 6.667, 24.775], [-10.975, 13.812, 24.775], [-4.48, 7.317, 24.775], [-3.181, 11.864, 24.775], [-5.779, 12.513, 24.775], [-8.377, 13.162, 24.775]]}, "structure_relaxed_by_DFT": {"cell_angstrom": [[3.897, 3.897, 0.0], [-11.691, 7.794, 0.0], [0.0, 0.0, 30.275]], "elements": ["Sr", "Sr", "Sr", "Sr", "Sr", "O", "O", "O", "O", "O", "Ti", "Ti", "Ti", "Ti", "Ti", "O", "O", "O", "O", "O", "O", "O", "O", "O", "O", "Sr", "Sr", "Sr", "Sr", "Sr", "O", "O", "O", "O", "O", "Ti", "Ti", "Ti", "Ti", "Ti", "O", "O", "O", "O", "O", "O", "O", "O", "O", "O", "Sr", "Sr", "Sr", "Sr", "Sr", "O", "O", "O", "O", "O", "Ti", "Ti", "Ti", "Ti", "Ti", "O", "O", "O", "O", "O", "O", "O", "O", "O", "O", "Ti", "Ti", "Ti", "Ti", "Ti", "Ti", "Al", "Al", "Al", "Al", "Al", "Al", "Ti", "Ti", "Ti", "Ti", "Ti", "Ti", "Al", "Al", "Al", "Al", "Al", "Al", "Ti", "Ti", "Ti", "Ti", "Ti", "Ti", "Al", "Al", "Al", "Al", "Al", "Al", "Ti", "Ti", "Ti", "Ti", "Ti", "Ti", "Al", "Al", "Al", "Al", "Al", "Al"], "positions_angstrom": [[-7.793, 7.795, 5.688], [-3.896, 3.898, 5.688], [-3.896, 7.795, 5.688], [-11.69, 7.795, 5.688], [0.001, 3.898, 5.688], [-5.846, 9.743, 5.5], [-1.949, 5.846, 5.5], [-5.846, 5.846, 5.5], [1.948, 1.948, 5.5], [-1.949, 1.948, 5.5], [-5.844, 9.743, 7.4], [-1.947, 5.846, 7.4], [-5.844, 5.846, 7.4], [-9.741, 9.743, 7.4], [-1.947, 1.949, 7.4], [-7.794, 9.743, 7.446], [-3.897, 5.846, 7.446], [-7.794, 5.846, 7.446], [0.0, 1.949, 7.446], [0.0, 5.846, 7.446], [-5.844, 7.794, 7.447], [-1.947, 3.897, 7.447], [-5.844, 3.897, 7.447], [-9.741, 7.794, 7.447], [1.95, 3.897, 7.447], [-7.794, 7.794, 9.417], [-3.897, 3.897, 9.417], [-3.897, 7.794, 9.417], [0.0, 0.0, 9.417], [0.0, 3.897, 9.417], [-5.846, 9.743, 9.417], [-1.949, 5.846, 9.417], [-5.846, 5.846, 9.417], [1.948, 1.948, 9.417], [-1.949, 1.948, 9.417], [-5.837, 9.78, 11.306], [-1.919, 5.835, 11.305], [-5.846, 5.804, 11.296], [1.925, 1.946, 11.305], [-1.946, 1.939, 11.399], [-7.759, 9.736, 11.395], [-3.925, 5.847, 11.378], [-7.788, 5.835, 11.35], [0.018, 1.94, 11.387], [-0.013, 5.833, 11.393], [-5.846, 7.787, 11.506], [-1.951, 3.908, 11.408], [-5.844, 3.882, 11.286], [-9.727, 7.8, 11.285], [1.955, 3.872, 11.404], [-7.788, 7.855, 13.156], [-3.828, 3.912, 13.218], [-3.889, 7.735, 13.127], [-7.854, 11.649, 13.225], [0.004, 3.873, 13.332], [-5.693, 10.069, 13.411], [-2.057, 5.943, 13.355], [-5.961, 5.496, 13.411], [2.034, 1.829, 13.358], [-1.933, 1.93, 13.327], [-5.796, 9.59, 15.237], [-1.79, 5.87, 15.238], [-5.866, 5.975, 15.22], [-9.9, 9.668, 15.247], [-1.953, 1.914, 15.418], [-7.75, 9.85, 15.286], [-3.926, 5.628, 15.322], [-7.74, 5.863, 15.892], [-0.014, 1.579, 15.114], [0.013, 6.139, 15.067], [-5.799, 7.774, 14.799], [-1.599, 3.962, 15.459], [-5.794, 3.876, 16.241], [-9.798, 7.702, 16.185], [1.628, 3.766, 15.472], [-2.705, 9.264, 17.746], [-0.14, 8.718, 17.111], [-5.159, 10.134, 17.72], [-7.663, 10.67, 17.076], [-10.275, 11.398, 17.534], [-9.194, 15.821, 17.477], [-2.04, 6.662, 17.797], [-11.083, 13.889, 17.863], [-4.709, 7.342, 17.857], [-3.17, 12.078, 17.916], [-5.733, 12.693, 17.789], [-8.397, 13.315, 17.825], [-3.463, 6.308, 20.028], [-12.534, 13.445, 20.121], [-2.189, 10.85, 20.182], [-4.749, 11.503, 20.131], [-7.298, 12.168, 19.982], [-9.906, 12.85, 20.16], [-1.486, 8.247, 20.008], [-10.59, 15.414, 19.98], [-4.121, 8.887, 20.06], [-6.69, 9.576, 20.061], [-9.254, 10.248, 20.02], [-7.951, 14.78, 19.998], [-2.959, 7.859, 22.42], [-12.052, 15.004, 22.42], [-5.557, 8.509, 22.42], [-4.258, 13.055, 22.42], [-6.856, 13.705, 22.42], [-9.454, 14.354, 22.42], [-1.01, 9.808, 22.42], [-10.103, 16.952, 22.42], [-3.608, 10.457, 22.42], [-6.206, 11.107, 22.42], [-8.804, 11.756, 22.42], [-11.402, 12.406, 22.42], [-2.538, 9.33, 24.728], [0.06, 8.681, 24.728], [-5.136, 9.98, 24.728], [-7.734, 10.63, 24.728], [-10.332, 11.279, 24.728], [-9.034, 15.826, 24.728], [-1.889, 6.732, 24.728], [-10.982, 13.877, 24.728], [-4.487, 7.382, 24.728], [-3.188, 11.929, 24.728], [-5.786, 12.578, 24.728], [-8.384, 13.228, 24.728]]}, "notes_on_the_results": {"warnings": ["The ceramic's top, from which the height is taken, is at its highest O, and 1.00 Å above the bare face's. Of the atoms in its outer 1 Å, 5 of 10 O have risen by 0.22 to 1.00 Å, 1 of 5 Ti has risen by 0.26 Å and 3 of 10 O have sunk by 0.13 to 0.44 Å. The rest have kept their heights within 0.1 Å."]}, "run_times": ["search of a film's placings with PET-MAD (123 atoms): 151 s on 16 vCPUs (AMD EPYC).", "r²SCAN+rVV10 relaxation of a slab, 5 runs (48 to 123 atoms): 52 to 1,173 s each on 16 vCPUs (AMD EPYC).", "r²SCAN+rVV10 levels of a slab (123 atoms): 57 s on 16 vCPUs (AMD EPYC)."]}